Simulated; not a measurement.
{"formula": "KFeF3", "space_group": "Cmmm", "property": "effective masses", "method": {"name": "r²SCAN+U without spin–orbit coupling or phonons, as the bare bands' conductivity masses, averaged over each edge's carriers at 300 K", "program": "The DFT code and BoltzTraP2 26.3.1"}, "notes": ["A carrier's mass is the harmonic mean over directions.", "The distance to the next band is the least at one k-point, among the states within 0.1 eV of the edge.", "The moments are held in their order, which a real crystal may have lost at 300 K. Another order, even of nearly the same energy, can halve or double a heavy mass.", "Values are capped at 50 mₑ. A heavier mass is only rough, and the interpolation's noise can make it far too light.", "These masses can depend strongly on the U, and with the same U two codes differed by a quarter in one of our tests. Real carriers in such a crystal may hop as small polarons, which are left out.", "The remaining notes are on the crystal's structure and ground state.", "In our tests on five chlorides and bromides, the gap in r²SCAN with a U was up to 1.5 eV too narrow. We have tested no fluoride, whose gap may be several eV too narrow.", "r²SCAN+U can choose the wrong magnetic order, or give one to a crystal that really has none.", "With a U, an order of the d orbitals can distort a crystal far more than it really does."], "caution": "Some of these results are doubtful; see the notes after them.", "values": {"electron_mass_mₑ": 1.7, "electron_masses_by_direction_mₑ": {"along c": 1.5, "along b": 1.8, "along a": 1.9}, "electron_density_of_states_mass_mₑ": 1.1, "effective_density_of_conduction_states_at_300_K_per_cm3": 3.1e+19, "distance_to_the_next_conduction_band_of_its_spin_eV": 0.18, "hole_mass_mₑ": "over 50", "hole_masses_by_direction_mₑ": {"along c": 42, "along a": "over 50", "along b": "over 50"}, "hole_density_of_states_mass_mₑ": 29, "effective_density_of_valence_states_at_300_K_per_cm3": 4e+21, "distance_to_the_next_valence_band_of_its_spin_eV": 1.89}, "structure": {"cell": {"a": 5.673, "b": 5.9, "c": 4.172}, "sites": [["K", "2a", 0, 0, 0], ["Fe", "2c", 0.5, 0, 0.5], ["F", "2b", 0.5, 0, 0], ["F", "4f", 0.25, 0.25, 0.5]], "relaxed_in": "r²SCAN+U (U = 2.5 eV on Fe)", "starting_structure": "a measured one from the Crystallography Open Database"}, "ground_state": {"method": "r²SCAN+U", "program": "dft", "energy_above_hull_meV_per_atom": 0, "magnetic_order": "antiferromagnetic"}, "notes_on_the_results": {"notes": ["Holes: 41.9 mₑ along c, 120 along a and 160 along b, with a harmonic mean of 77. Their density-of-states mass, with all bands and valleys, is 29.2 mₑ. At the edge's own wavevector, the next band of its spin lies 2.09 eV lower. Among the states within 0.1 eV of the edge, that vertical distance falls to about 1.89 eV.", "The magnetic cell is twice as large as the crystal's primitive cell. That folds the bands, so the next band can be the same one, brought from another wavevector.", "The remaining notes are on the crystal's structure and ground state.", "The crystal's relaxation began in space group Pm-3m with 5 atoms in the primitive cell, and didn't keep that symmetry."], "on_the_method": {"known_error": "We have no test on magnets or on bands as narrow as its holes', whose masses depend strongly on the functional and the U, and whose real carriers often hop as small polarons."}}, "run_times": {"this_property": ["r²SCAN+U single point with band energies, 5 runs (10 atoms, 300 k-points, spin-polarised): from 9 s (bands at 85 k-points) to 20 s (bands at 320 k-points) on 16 vCPUs (AMD EPYC), summing to 68 s.", "BoltzTraP2, band interpolation and Boltzmann transport (10 atoms, 8 bands, 190 irreducible k-points): 9 s on 4 vCPUs (AMD EPYC).", "Together these used 19 vCPU-minutes."]}}